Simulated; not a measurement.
{"formula": "TlNiInBr6", "space_group": "P312", "property": "electric field gradients and quadrupole couplings", "method": {"name": "r²SCAN+U+rVV10 (U = 2.4 eV on Ni)", "program": "our DFT code", "known_error": "In our tests on 74 crystals, none a known magnet or with a U, 83 quadrupole couplings lay typically 10% from the measured ones, but small ones can be far off, and in four salts with nearly degenerate d orbitals Fe's Mössbauer splittings were mostly 1.6 to 3 times too large."}, "notes": ["The gradients are for atoms at rest. Vzz is the tensor's principal value of largest size. A coupling is the size of eQVzz/h, for the isotope's tabulated quadrupole moment Q (Stone, IAEA, INDC(NDS)-0833, 2021).", "Spin–orbit coupling is left out, which can move the gradients at and beside Tl and In. In our tests it moved some heavy elements' by next to nothing, and Bi's in Bi₂Se₃ by over half.", "The gradient at Ni is less sure than the known error says. In our repeats of gradients over 0.3 × 10²¹ V/m² that passed our other checks, our DFT code's and VASP's sizes differed by over a quarter at 17 of 48 sites of Ni and 12 of 44 of Ir, against 4% of all others.", "We haven't compared a gradient at Tl with measurement, so the known error doesn't cover it.", "The gradients are those of the magnetic state, whose order, uneven filling of the orbitals or slight distortion can give a site a gradient or an asymmetry that the structure's symmetry forbids. Where it makes a site's atoms differ, the largest is given. An NQR line leaves out the hyperfine field of that order, which would split it.", "The remaining notes are on the crystal's structure and ground state.", "In our tests on five chlorides and bromides, the gap in r²SCAN with a U was up to 1.5 eV too narrow.", "r²SCAN+U+rVV10 can choose the wrong magnetic order, or give one to a crystal that really has none."], "values": {"sites": {"Tl": {"Vzz_1e21_V_per_m2": -5.84, "asymmetry": 0.0}, "Ni": {"Vzz_1e21_V_per_m2": 0.25, "asymmetry": 0.02, "isotope": "61Ni", "quadrupole_coupling_size_MHz": 0.964, "highest_NQR_line_MHz": 0.482}, "In": {"Vzz_1e21_V_per_m2": 0.82, "asymmetry": 0.0, "isotope": "115In", "quadrupole_coupling_size_MHz": 15.4, "highest_NQR_line_MHz": 2.56}, "Br": {"Vzz_1e21_V_per_m2": -24.5, "asymmetry": 0.51, "Vzz_axis": "at 89° to its shortest bond (to Ni)", "isotope": "79Br", "quadrupole_coupling_size_MHz": 183, "highest_NQR_line_MHz": 95.4}}}, "structure": {"cell": {"a": 6.767, "c": 7.184}, "sites": [["Tl", "1a", 0, 0, 0], ["Ni", "1d", "1/3", "2/3", 0.5], ["In", "1f", "2/3", "1/3", 0.5], ["Br", "6l", 0.0133, 0.3741, 0.7098]], "relaxed_in": "r²SCAN+U+rVV10 (U = 2.4 eV on Ni)", "starting_structure": "a calculated one from the Alexandria database"}, "ground_state": {"method": "r²SCAN+U+rVV10", "program": "our DFT code", "energy_above_hull_meV_per_atom": 41, "magnetic_order": "antiferromagnetic"}, "notes_on_the_results": {"notes": ["By Löwdin's projections, Br's p orbital along the axis of Vzz holds 1.94 electrons, and the two across it 1.72 each on average. These counts move charge from anions to cations, so they compare only between sites with like neighbours, and to about 0.03 electron. In our tests such counts followed large changes of a gradient, but not always those of about 10%."]}, "run_times": {"this_property": ["Our DFT code, r²SCAN+U+rVV10 single point with electric field gradients (18 atoms, 96 k-points, spin-polarised): 1.8 min on 16 vCPUs (Intel Xeon).", "Our DFT code, r²SCAN+U+rVV10 single point (18 atoms, 96 k-points, spin-polarised): 1.8 min on 16 vCPUs (Intel Xeon).", "Together these used 57 vCPU-minutes."]}}